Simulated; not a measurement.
{"step": "MoF6* + Si* → MoF5* + SiF*", "face": "tetragonal MoSi₂(110)", "about": "Part of a network of reactions for the thermal atomic layer deposition of MoSi2 on itself. The slab was cut from the crystal at rev-vdW-DF2's lattice (a = 3.215, c = 7.867 Å), and is 6.8 Å thick, with its lowest 50% of atoms held and Mo and Si outermost. In rev-vdW-DF2 its surface energy is 8% above that of the lowest face that was tried, (112), at chemical potentials midway between those of the film's equilibria with its two neighbouring solids. In rev-vdW-DF2's tests of this slab with Cl, CO and an adatom, a finer k-mesh than the energies' moved an energy of adsorption by up to 0.005 eV (0.2%), a wider cell (where the site was the same) by 0.007 eV (0.3%), and more held layers by 0.04 eV (2.1%), where the percentages are of those energies' mean size. The film is taken to be this form of the crystal, though it may grow in another, or be amorphous.", "method": "Plane-wave PAW DFT in our DFT code. rev-vdW-DF2 made the structures and vibrations, from starts that learned potentials proposed, and r²SCAN+rVV10, optB88-vdW and RPBE are single points on those structures. optB88-vdW is close kin to rev-vdW-DF2, so their agreement shows little, and RPBE has no dispersion, so it binds large fragments too weakly. A star marks what is adsorbed. Each fragment is alone in its cell on a clean face, where a film that grows is crowded and rough. Energies are electronic, with no zero-point energy unless they say so. The slab is Mo28Si56, with its lowest 42 atoms held, in a cell of 1.25 nm² by 25 Å, with a dipole correction. Its k-mesh is 2×2 shifted for structures and 3×3 for energies, which are extrapolated from a Gaussian smearing of 0.2 eV. Each energy had a search for lower electronic states. rev-vdW-DF2's also tested for a magnet, and the other methods have spin only where it found one. Wavenumbers are with the slab held still, so by the reduced mass the stretch of a bond to one of its atoms is too low, by up to about half where that atom is much the lighter. Reactants and products are each at their lowest found, and apart, from runs that aren't among those timed here. For a metal complex that any cycle doses, a whole silane, H2, O2, O3 and N2O, that is only among the forms in which it lands from the gas. Atoms count as bonded within 1.22 times the sum of their covalent radii plus 0.1 Å, and hollows of different stacking aren't told apart.", "search": "The learned potential PET-MAD began 18 scans and 40 guesses with the bonds half made, and refined the lowest, which it also tried at 24 other places. Another learned potential climbed from 32 copies of the lowest tops. DFT tried 4 of the lowest paths, and a lower one may exist. Moves between sites and conformers are taken to be faster than the step. One calculator jumped between all these structures, which is the likely cause of any warning on its trajectory's energy.", "known_errors": ["Against 15 barriers of small molecules on Ru, Rh, Ir and NiAl, derived from measurements (three are those of functionals that match molecular beams, one of them RPBE), the mean absolute error was 0.41 eV (46% of the mean size) in rev-vdW-DF2, 0.50 (55%) in r²SCAN+rVV10, 0.35 (39%) in optB88-vdW and 0.16 (18%) in RPBE. On average rev-vdW-DF2 put the 7 from the gas 0.56 eV (77%) too low, the 5 splittings on the surface 0.29 eV (31%) too low and the 3 recombinations 0.28 eV (22%) too high. In rev-vdW-DF2, 29 differences between them of over 0.2 eV (0.87 on average) were 58% off, and 86% had the right sign. So rev-vdW-DF2 missed our pass mark (0.2 eV and 25%, with differences under 50% off and 85% right in sign). RPBE met it. Trends between faces are barely tested. No measured case had a halogen, a precursor or a large ligand, or was on Mo or a silicide.", "In all 26 whole reactions that were checked against tabulated enthalpies (of metal halides, carbonyls and RuO₄), all four methods put the way from the gaseous precursor to the film too far uphill, by a mean 1.6 to 1.9 eV a molecule (47% to 57% of the mean size). Their spread doesn't show this error, and how it's shared among the steps is unknown.", "A random 162 steps were searched again on PET-MAD alone, about three times as hard and from another seed. In rev-vdW-DF2 its top was over 0.1 eV lower (about 14% of a typical barrier) in 24, and that much higher in 11. Only 10 of the lower ones were converged saddles that lead to the products, and those were at most 0.5 eV lower.", "As a test of the program alone, VASP made r²SCAN+rVV10 single points on the same structures for 1099 steps of smaller fragments without spin. Its barriers differed from our DFT code's by a mean 0.004 eV (0.6% of their mean size), and by at most 0.03."], "outcome": "The top is a saddle that was converged on DFT's forces, with a negative curvature along its mode. DFT relaxations from its two sides gave the structures before and after it. Those could stop at 0.05 eV/Å, so either may be a shelf and no true minimum.", "reaction_energy_eV": {"rev-vdW-DF2": -1.94, "r²SCAN+rVV10": -1.74, "optB88-vdW": -1.77, "RPBE": -1.56, "range": "0.38 eV, 22% of their mean size (0.20 eV without RPBE)", "signs": "agree"}, "in_rev-vdW-DF2": {"apart": {"MoF6*": "F to 1 Mo; F to 1 Si (×2)", "Si*": "Si to 2 Mo and 2 Si", "MoF5*": "Mo to 2 Mo and 2 Si; F to 1 Mo (×2)", "SiF*": "Si to 2 Mo and 2 Si"}, "along_the_path": {"before": {"eV_against_the_top_on_the_structures_mesh": -0.44, "parting_Mo1–F2_Å": 2.08, "forming_F2–Si8_Å": 3.18, "bonded": "F to 1 Mo (×2); Si to 2 Mo and 2 Si"}, "top": {"eV_against_the_top_on_the_structures_mesh": 0.0, "parting_Mo1–F2_Å": 2.53, "forming_F2–Si8_Å": 1.95, "bonded": "F to 1 Mo (×2); Si to 1 Mo and 2 Si"}, "after": {"eV_against_the_top_on_the_structures_mesh": -0.08, "parting_Mo1–F2_Å": 3.52, "forming_F2–Si8_Å": 1.77, "bonded": "F to 1 Mo (×2); Si to 1 Mo and 2 Si"}}, "at_the_top": {"bonds_to_the_slab_Å": {"F2–Mo(s)": [2.28], "F5–Mo(s)": [2.13], "Si8–Si(s)": [2.32, 2.35], "Si8–Mo(s)": [2.76]}, "own_bonds_Å": {"Mo1–F2": 2.53, "Mo1–F3": 1.85, "Mo1–F4": 1.88, "Mo1–F5": 2.12, "Mo1–F6": 1.87, "Mo1–F7": 1.87, "F2–Si8": 1.95}, "bader_charge_e": -0.85, "bader_charges_e": {"Mo1": 2.51, "F2": -0.81, "F3": -0.55, "F4": -0.58, "F5": -0.72, "F6": -0.62, "F7": -0.62, "Si8": 0.53}, "work_function_eV": {"clean": 4.45, "with_it": 5.49}, "d_band_centre_of_the_bonded_atoms_when_clean_eV": -0.11, "moment_of_the_cell_μB": 1.58, "largest_move_of_a_slab_atom_Å": 0.21, "wavenumbers_cm-1": "98i 26 50 63 69 74 119 125 160 166 167 180 202 221 227 267 279 301 321 381 566 626 631 681", "structure_Å": "Mo1 0.00 0.00 3.42; F2 -0.29 -2.21 2.22; F3 0.11 1.36 4.66; F4 -0.19 -1.29 4.77; F5 0.29 1.62 2.09; F6 -1.76 0.02 2.79; F7 1.73 -0.48 2.89; Si8 0.99 -3.65 1.91; Mo(s) -0.48 -2.37 -0.05; Mo(s) 0.37 1.98 -0.01; Si(s) 0.28 -5.05 0.15; Si(s) 2.27 -2.87 0.14"}}, "notes": ["MoF6* is taken as it lands from the gas, with no full bond from its Mo to the slab. A form with one may be much lower, and may be the one in which it lands on another face."], "run_times": ["a search for a fragment's poses with the learned potential PET-MAD (91 atoms): 548 s on 16 vCPUs (AMD EPYC).", "a search for a step's saddles with the learned potential PET-MAD (92 atoms): 2,482 s on 16 vCPUs (AMD EPYC).", "rev-vdW-DF2 search for a saddle and its ends in our DFT code, with the learned potential PET-MAD choosing the steps, 3 runs (92 atoms): 2,410 to 17,910 s each on 16 vCPUs (Intel Xeon).", "rev-vdW-DF2 relaxation of a slab in our DFT code (84 atoms): 23 s on 16 vCPUs (AMD EPYC).", "rev-vdW-DF2 single point on a slab in our DFT code, with a search for lower electronic states, 3 runs (84 to 92 atoms): 23 to 452 s each on 16 vCPUs (AMD EPYC, Intel Xeon).", "r²SCAN+rVV10 single point on a slab in our DFT code, with a search for lower electronic states, 2 runs (84 to 92 atoms): 89 to 1,414 s each on 16 vCPUs (AMD EPYC, Intel Xeon).", "optB88-vdW single point on a slab in our DFT code, with a search for lower electronic states, 2 runs (84 to 92 atoms): 34 to 330 s each on 16 vCPUs (AMD EPYC).", "RPBE single point on a slab in our DFT code, with a search for lower electronic states, 2 runs (84 to 92 atoms): 37 to 276 s each on 16 vCPUs (AMD EPYC).", "searches for saddles and their ends with a learned potential, and not DFT (92 atoms): 29 s on one shared H100.", "rev-vdW-DF2 relaxation of a held top in our DFT code, with the learned potential PET-MAD choosing the steps (92 atoms): 129 s on 16 vCPUs (AMD EPYC).", "rev-vdW-DF2 force constants of an adsorbate by finite differences in our DFT code, 2 runs (92 atoms): 494 to 656 s each on 16 vCPUs (AMD EPYC, Intel Xeon)."]}